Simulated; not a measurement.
{"formula": "ScAlCr2O6", "space_group": "R3", "property": "magnetic ground state among collinear orders", "method": {"name": "r²SCAN+U (U = 1 eV on Cr)", "program": "dft", "known_error": "On oxides and halides with a U in our tests, it told rightly whether a magnet has a net moment or is an antiferromagnet in 158 of 184, missed measured ordered moments by 0.3 μB on average, and gave an order to 10 of 11 that really have none. Its competing phases and elements may have used any of our builds. Put on one zero, their energies agreed within 0.13 meV per atom in nine of ten, but about one magnetic run in fifty ended in another state."}, "notes": ["The moments are spins alone, and a site's is that within a sphere whose radius is about 0.4 of its atom's shortest bond.", "A label such as Cr1 counts that element's sites, in the structure's order.", "In our tests on oxides, the gap in r²SCAN with a U missed measured ones by 0.5 eV on average, and was about as often too wide as too narrow."], "caution": "Some of these results are doubtful; see the notes after them.", "structure": {"cell": {"a": 5.021, "c": 13.595}, "sites": [["Sc", "3a", 0, 0, 0], ["Al", "3a", 0, 0, 0.4916], ["Cr", "3a", 0, 0, 0.2907], ["Cr", "3a", 0, 0, 0.795], ["O", "9b", 0.0152, 0.7173, 0.3938], ["O", "9b", 0.023, 0.3464, 0.5542]], "relaxed_in": "r²SCAN+U (U = 1 eV on Cr)", "starting_structure": "a calculated one from the Alexandria database"}, "values": {"magnetic_order": "ferromagnetic", "kind_of_order_is_decided_in_this_method": true, "net_moment_μB_per_formula_unit": 6.0, "magnetisation_T": 0.71, "site_moments_μB": {"Cr1": 2.47, "Cr2": 2.43}, "list_of_orders": [{"order": "parallel spins", "energy_meV_per_magnetic_atom": 0}, {"order": "spins opposed in 1/6 of the Cr1–Cr2 pairs at 3.64 Å and 1/6 at 3.72 Å", "energy_meV_per_magnetic_atom": 1.3}, {"order": "spins opposed in 1/3 of the Cr1–Cr2 pairs at 3.64 Å and 1/3 at 3.72 Å", "energy_meV_per_magnetic_atom": 2.9}, {"order": "spins opposed in none of the Cr1–Cr2 pairs at 3.64 Å and all at 3.72 Å", "energy_meV_per_magnetic_atom": 2.9}, {"order": "spins opposed in all of the Cr1–Cr2 pairs at 3.64 Å and none at 3.72 Å", "energy_meV_per_magnetic_atom": 6.0}]}, "ground_state": {"method": "r²SCAN+U", "program": "dft", "energy_above_hull_meV_per_atom": 45}, "notes_on_the_results": {"notes": ["By their coarse meshes of k-points, the list's energies can be several meV off.", "This is the lowest state found from ten collinear starts. The list's distances and energies, per Cr, are from rougher runs with fewer k-points, on the structure relaxed from parallel spins. With the full k-points, and relaxed only where that promised a gain, the best other state of short period (spins opposed in 1/3 of the pairs at 3.64 Å and 1/3 at 3.72 Å) lies 2.9 meV per Cr higher. An order that turns over less often, as with two layers up and two down, or unevenly, as with one spin in four, lies closer to parallel spins, at +1.3 meV per Cr with the full k-points, but isn't counted as the best other state. At least one more order whose period is longer than the shortest in its direction lies closer too, and isn't counted either. The list leaves out further states, from +4.6 up."]}}